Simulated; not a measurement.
{"formula": "Co2ZrAl", "space_group": "Fm-3m", "property": "relaxed structure and formation energy", "method": {"name": "r²SCAN", "program": "dft", "known_error": "On magnetic metals in our tests, it missed measured formation enthalpies by 0.08 eV per atom and volumes by 2% on average."}, "notes": ["A learned potential took the relaxation's first steps, and DFT finished it. No distortion of lower symmetry was looked for, except any that an order of spins or orbitals brings, so the crystal may be unstable against one.", "The hull is built from a list of measured and predicted phases of these elements, in the same method. Most of those were relaxed by a learned potential and then loosely by DFT, which in a few left the potential's cell as it was.", "In our tests the cohesive energies of 22 transition metals missed by 0.4 eV per atom on average, and a compound carries its elements' errors in proportion.", "The states at the Fermi level are averaged over about 0.1 eV.", "Our list of phases has no other structure of this formula, so none was compared.", "r²SCAN puts the magnetic metals Cr, Fe and Co too low in energy beside many of their compounds, so one that has been made can seem unstable, most of all where that element is among its competing phases. In our tests, the formation energies of CoSb, Co₂P, Zr₂Co, HfCo₂, FeGe, FeSi and Cr₃Si lay about 0.1 to 0.2 eV per atom above measured ones, but those of Pt's alloys with Cr or Fe (CrPt₃, FePt, FePt₃ and Fe₃Pt) lay about as far below.", "r²SCAN can give a metal moments that are too large, or that the real one lacks, and can choose the wrong order."], "caution": "Some of these results are doubtful; see the notes after them.", "values": {"formation_energy_eV_per_atom": -0.513, "energy_above_hull_meV_per_atom": 0, "cohesive_energy_eV_per_atom": 5.2, "band_gap_eV": 0.0, "states_at_fermi_level_per_eV_per_atom": 0.24, "unenhanced_sommerfeld_coefficient_mJ_per_K2_per_mol_of_atoms": 0.57, "density_g_per_cm3": 6.98, "volume_Å3_per_atom": 14.05, "magnetic_order": "antiferromagnetic", "kind_of_order_is_decided_in_this_method": true, "net_moment_μB_per_formula_unit": 0.0, "dimensions_of_bonding": 3, "is_polar": false, "nearest_neighbours_Å": {"Co–Al": 2.63, "Co–Zr": 2.63}, "neighbours": {"Co": "4 Al at 2.63 Å, 4 Zr at 2.63 Å and 6 Co at 3.04 Å", "Zr": "8 Co at 2.63 Å and 6 Al at 3.04 Å", "Al": "8 Co at 2.63 Å and 6 Zr at 3.04 Å"}, "lowest_mixture_of_other_formulas": [{"formula": "CoAl", "space_group": "Pm-3m", "share_of_atoms": 0.5, "formation_energy_eV_per_atom": -0.537, "structure_is_from": "the Materials Project"}, {"formula": "ZrCo", "space_group": "Pm-3m", "share_of_atoms": 0.5, "formation_energy_eV_per_atom": -0.318, "structure_is_from": "the Materials Project"}], "energy_above_that_mixture_meV_per_atom": -86}, "measured": ["The measured magnetic order is ferromagnetic (quoted by Gonçalves et al., arXiv:1612.07071, 2016).", "A real order can be non-collinear, or repeat over a longer distance than any of the few arrangements that are calculated.", "Measured: saturation moment per atom 0.152 μB (L2_1).", "Measured: saturation moment per atom 0.152 μB (at 4.2 or 5 K)."], "structure": {"cell": {"a": 6.08}, "sites": [["Co", "8c", 0.25, 0.25, 0.25], ["Zr", "4a", 0, 0, 0], ["Al", "4b", 0.5, 0.5, 0.5]], "relaxed_in": "r²SCAN", "before_relaxation": {"source": "a calculated one from the Materials Project", "space_group": "Fm-3m", "cell": {"a": 6.042}, "sites": [["Co", "8c", 0.25, 0.25, 0.25], ["Zr", "4a", 0, 0, 0], ["Al", "4b", 0.5, 0.5, 0.5]]}}, "notes_on_the_results": {"notes": ["The formation energy is relative to ferromagnetic fcc Co (lower in r²SCAN than its usual form), ω-Zr (lower in r²SCAN than its usual form) and fcc Al.", "The relaxed crystal is itself among the listed phases, one from the Materials Project, and the Materials Project or the COD lists a sample in its space group.", "In its magnetic order, a distortion strains the crystal by up to 2.1%, which is averaged out in the structure that is given."]}, "run_times": {"relaxation_and_ground_state": ["r²SCAN single point, 11 runs: from 1 s (4 atoms, 9×9×9 k-mesh, light settings) to 74 s (8 atoms, 768 k-points, spin-polarised) on 4 vCPUs, summing to 2.9 min.", "r²SCAN relaxation (4 atoms, 9×9×9 k-mesh, spin-polarised, 4 steps): 10 s on 4 vCPUs (AMD EPYC).", "r²SCAN relaxation, 2 runs (spin-polarised): 15 s (4 atoms, 16×16×16 k-mesh, 4 steps) and 27 s (8 atoms, 360 k-points, 7 steps) on 16 vCPUs (AMD EPYC).", "r²SCAN single point with band energies (8 atoms, 768 k-points, bands at 193 k-points, spin-polarised): 39 s on 16 vCPUs (AMD EPYC).", "Together these used 34 vCPU-minutes."]}}